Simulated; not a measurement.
{"formula": "In2Sn2Se5", "space_group": "C2/m", "property": "relaxed structure and formation energy", "method": {"name": "r²SCAN+rVV10", "program": "dft"}, "notes": ["A learned potential took the relaxation's first steps, and DFT finished it. No distortion of lower symmetry was looked for, except any that an order of spins or orbitals brings, so the crystal may be unstable against one.", "The values with spin–orbit coupling rest on a further run, with no atom moved. All the others leave it out.", "The hull is built from a list of measured and predicted phases of these elements, in the same method. Most of those were relaxed by a learned potential and then loosely by DFT, which in a few left the potential's cell as it was.", "A label such as Se1 counts that element's sites, in the structure's order.", "The formation energy is relative to fcc In, grey Sn and trigonal Se.", "Our list of phases has no other structure of this formula, so none was compared."], "caution": "Some of these results are doubtful; see the notes after them.", "structure": {"cell": {"a": 14.413, "b": 4.159, "c": 10.841, "beta": 122.74}, "sites": [["In", "4i", 0.2185, 0, 0.6082], ["Sn", "4i", 0.4076, 0, 0.0835], ["Se", "2a", 0, 0, 0], ["Se", "4i", 0.1993, 0, 0.8248], ["Se", "4i", 0.3865, 0, 0.5702]], "relaxed_in": "r²SCAN+rVV10", "before_relaxation": {"source": "a calculated one from the Alexandria database", "space_group": "C2/m", "cell": {"a": 14.844, "b": 4.228, "c": 10.762, "beta": 119.69}, "sites": [["In", "4i", 0.2157, 0, 0.608], ["Sn", "4i", 0.411, 0, 0.0898], ["Se", "2a", 0, 0, 0], ["Se", "4i", 0.2122, 0, 0.8413], ["Se", "4i", 0.3806, 0, 0.5661]]}}, "values": {"formation_energy_eV_per_atom": -0.471, "energy_above_hull_meV_per_atom": 116, "cohesive_energy_eV_per_atom": 3.33, "band_gap_eV": 0.27, "gap_is_direct": false, "least_direct_gap_eV": 0.4, "density_g_per_cm3": 5.24, "volume_Å3_per_atom": 30.36, "magnetic_order": "none", "formation_energy_with_spin_orbit_eV_per_atom": -0.466, "band_gap_with_spin_orbit_eV": 0.26, "least_direct_gap_with_spin_orbit_eV": 0.4, "dimensions_of_bonding": 3, "is_polar": false, "nearest_neighbours_Å": {"In–Se": 2.51, "Sn–Se": 2.79}, "neighbours": {"In": "4 Se (1 at 2.51, 1 at 2.67 and 2 at 2.68 Å) [InSe₄, with angles of 95, 102, 112 and 136°]", "Sn": "6 Se at 2.79 to 3.29 Å [SnSe₆ octahedron, uneven bonds, angles 82 to 97°]", "Se1": "4 Sn at 2.87 Å", "Se2": "1 In at 2.51 Å and 3 Sn (1 at 2.79 and 2 at 3.06 Å)", "Se3": "3 In (1 at 2.67 and 2 at 2.68 Å) and 1 Sn at 3.29 Å"}, "shortest_distances_of_other_pairs_Å": {"In–In": 3.6, "Sn–Sn": 3.95}, "lowest_mixture_of_other_formulas": [{"formula": "In2Se3", "space_group": "I4_1/amd", "share_of_atoms": 0.556, "formation_energy_eV_per_atom": -0.674, "structure_is_by_analogy": true}, {"formula": "SnSe", "space_group": "Pnma", "share_of_atoms": 0.444, "formation_energy_eV_per_atom": -0.478, "structure_is_from": "the Materials Project"}], "energy_above_that_mixture_meV_per_atom": 116}, "notes_on_the_results": {"notes": ["With a gap as narrow as this crystal's, r²SCAN+rVV10 can put the wrong valley lowest, as it does in Ge.", "Through its 4 Se, In shares edges with 2 In, and corners with 2 In (In–Se–In 102°) and 6 Sn. Through its 6 Se, Sn shares edges with 5 Sn, and corners with 6 In and 2 Sn (Sn–Se–Sn 180°).", "No moments survive from a start with parallel spins.", "The band gap is indirect, from Γ to the zone-boundary point k = (0.5, 0.5, −0.5). The least direct gap lies at a point near k = (0.17, 0, 0.25). Here k is in the reciprocal axes of the conventional cell.", "In r²SCAN+rVV10, a gap as narrow as this crystal's is often half the real one, or less."], "on_the_method": {"known_error": "On compounds with a large volume per atom in our tests, it missed measured formation enthalpies by 0.06 eV per atom and volumes by 1.7% on average. Its competing phases and elements may have used any of our builds. Put on one zero, their energies agreed within 0.13 meV per atom in nine of ten, but about one magnetic run in fifty ended in another state."}}, "run_times": {"relaxation_and_ground_state": ["The learned potential PET-MAD, first guess at the structure, which DFT may not use (9 atoms): 13 s on 4 vCPUs (Intel Xeon).", "r²SCAN+rVV10 single point, 2 runs (9 atoms): 15 s (36 k-points, spin-polarised) and 15 s (48 k-points) on 4 vCPUs (Intel Xeon).", "r²SCAN+rVV10 relaxation, 3 runs (9 atoms): from 8 s (81 k-points, 2 steps) to 26 s (81 k-points, 12 steps) on 16 vCPUs (AMD EPYC), summing to 44 s.", "r²SCAN+rVV10 single point with band energies, 2 runs (9 atoms, 108 k-points): 9 s (bands at 37 k-points) and 12 s (bands at 140 k-points) on 16 vCPUs (AMD EPYC).", "r²SCAN+rVV10+SOC single point with band energies (9 atoms, 48 k-points, bands at 13 k-points): 11 s on 16 vCPUs (AMD EPYC).", "Together these used 23 vCPU-minutes."]}}